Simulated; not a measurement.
{"property": "binding energies and charge levels of a defect pair", "host": "monoclinic HfO₂", "formula": "HfO2", "space_group": "P2_1/c", "defect": "In on a site of Hf next to an interstitial F", "symbol": "In_Hf–F_i", "method": "The defects' values and the gaps are calculated by DFT, and not measured. The main ones are the hybrid HSE06's, with PBE0's and r²SCAN's beside them where those were obtained. The program is the DFT code, a plane-wave PAW code, at 420 eV, with one mean-value k-point in each supercell. In every functional the cell is held at r²SCAN's lattice, and the host's sites and the distances between them are r²SCAN's. At each charge r²SCAN relaxed many starts in the small cell (sites, bonds made or broken, spins and random moves), and the best of those in the main cell. HSE06 then relaxed the best few at the charges that might be stable, with further starts where a carrier might settle on one atom. PBE0, whose gap is wider, relaxed HSE06's lowest states again. Charged cells have Kumagai and Oba's correction (Phys. Rev. B 89, 195205), by our own code, with the static permittivity. Band edges are the perfect crystal's in the same functional, a hybrid's from a coarse mesh plus r²SCAN's change to a fine one, and they aren't shifted to the measured gap. As a check of the size, r²SCAN's lowest structures were relaxed again in the large cell. There is no spin–orbit coupling, dispersion term or vibrational energy. Each run's spin is collinear and fixed. Open shells with no net spin were tried only on dangling bonds in a covalent crystal, or where some moments had turned over by themselves. Holes on separate anions were mostly tried only with parallel spins, so their net spin is undecided.", "known_error": "Against 60 measured levels of pairs, most of them in Si and none a deep one in an oxide, this method's HSE06 missed by 0.09 eV on average and by at most 0.42, so close levels or spins may be in the wrong order, and 14 of the 60 came out metastable or at or beyond a band's edge. Against 18 measured binding energies HSE06 missed by 0.21 eV on average and by at most 0.74, nearly always binding too strongly. Other functionals' values weren't checked against measurements. Levels in wide-gap oxides and nitrides are probably less sure, since they move with the share of exact exchange. The large cell moved about 95% of r²SCAN's levels and bindings by 0.09 eV or less, though it tends to move a layered host's further. Searching 61 defects again, with three times the random moves, found a lower state in HSE06 for 5 of them, by 0.2 to 0.5 eV, and at 7 of 183 stable charges.", "definitions": "The two parts are nearest neighbours of their kinds of site, and an interstitial lies beside its partner or on an atom beside it. A binding energy is the separate parts' energy less the pair's, so it's positive where they attract. At a fixed charge the parts share it in the cheapest way that their counted states allow, which may leave a hole (h⁺) or an electron (e⁻) to the crystal. At a given Fermi level each has its own stable charge, and electrons come and go at that level. A neutral defect is the lowest of its neutral state and its charged ones with their carriers given to the crystal, at the band's edge or self-trapped. Each charge has the lowest sites, shape and spin that were found for it, so a level may join states on unlike sites. Levels are thermodynamic. Stable charges, structures and unlabelled values are HSE06's. A level at or just beyond an edge is of a localised state, and may lie inside the real gap, above all where HSE06's is too narrow. Another functional's values are for the same charges, from its own valence band, and may lie outside its own gap. They're left out where no such state was obtained in it, or its lowest isn't counted. A state isn't counted if a carrier has over 30% of its weight spread on the far half of the atoms, so shallow, hydrogen-like levels are missing, and such a donor or acceptor shows as charged across the gap. Nor is one in which the host breaks down at an extreme charge, by joining its anions with more holes than the parts bring or by further atoms leaving their sites, though most that have a milder charge's shape do count, as do most pairs with v_O at +2. Such states weren't searched in full. A state's energy is its cell's less the perfect cell's, with its electrons exchanged at the valence band's top and no reservoir for its atoms. Its nearest atoms are in Å from its middle. An atom's moment is the spin in its share of the cell, which can be a neighbour's dangling bond's. A small v is a vacancy.", "notes_with_values_in_HSE06_unless_they_name_another_method": ["Some of these results are doubtful; see the notes after them."], "band_gap_eV": {"HSE06": 5.69, "PBE0": 6.45, "r2SCAN": 4.59}, "binding_energies": {"at_fixed_charge": [{"reaction": "In_Hf(0) + F_i(0) → In_Hf–F_i(0)", "binding_eV": {"HSE06": 1.76, "PBE0": 1.76, "r2SCAN": 1.24, "r2SCAN_in_the_large_cell": 1.27}}, {"reaction": "In_Hf(-1) + F_i(-1) → In_Hf–F_i(-2)", "binding_eV": {"HSE06": -0.06, "PBE0": -0.06, "r2SCAN": -0.05, "r2SCAN_in_the_large_cell": -0.06}}], "by_fermi_level_in_HSE06": [{"fermi_level": "the host's own trapped hole's", "reaction": "In_Hf(+1) + F_i(+1) + 2 e⁻ → In_Hf–F_i(0)", "binding_eV": {"HSE06": 1.1}}, {"fermi_level": "mid-gap", "reaction": "In_Hf(-1) + F_i(-1) → In_Hf–F_i(-2)", "binding_eV": {"HSE06": -0.06}}, {"fermi_level": "the conduction band's bottom", "reaction": "In_Hf(-1) + F_i(-1) → In_Hf–F_i(-2)", "binding_eV": {"HSE06": -0.06}}], "between_neutral_defects_in_HSE06": {"binding_eV": {"HSE06": 1.76}, "with_their_carriers_in_the_crystal": []}}, "stable_charges_in_HSE06": [0, -2], "charge_transition_levels": [{"transition": "(0/-2)", "above_valence_band_eV": {"HSE06": 1.83, "PBE0": 2.21, "r2SCAN": 1.0, "r2SCAN_in_the_large_cell": 1.01}, "below_conduction_band_in_HSE06_eV": 3.85}], "levels_of_metastable_charges_between": [{"transition": "(0/-1)", "above_valence_band_eV": {"HSE06": 1.93, "r2SCAN": 0.96}, "below_conduction_band_in_HSE06_eV": 3.76}, {"transition": "(-1/-2)", "above_valence_band_eV": {"HSE06": 1.74, "r2SCAN": 1.03}, "below_conduction_band_in_HSE06_eV": 3.95}], "parts_alone": {"In_Hf": {"stable_charges_in_HSE06": [1, 0, -1], "charge_transition_levels": [{"transition": "(+1/0)", "above_valence_band_eV": {"HSE06": 0.35, "PBE0": 0.73}, "below_conduction_band_in_HSE06_eV": 5.34}, {"transition": "(0/-1)", "above_valence_band_eV": {"HSE06": 0.57, "PBE0": 0.95, "r2SCAN": 0.09, "r2SCAN_in_the_large_cell": 0.07}, "below_conduction_band_in_HSE06_eV": 5.11}]}, "F_i": {"stable_charges_in_HSE06": [1, 0, -1], "charge_transition_levels": [{"transition": "(+1/0)", "above_valence_band_eV": {"HSE06": 0.52, "PBE0": 0.9, "r2SCAN": -0.06, "r2SCAN_in_the_large_cell": -0.06}, "below_conduction_band_in_HSE06_eV": 5.17}, {"transition": "(0/-1)", "above_valence_band_eV": {"HSE06": 1.28, "PBE0": 1.66, "r2SCAN": 0.61, "r2SCAN_in_the_large_cell": 0.62}, "below_conduction_band_in_HSE06_eV": 4.41}]}}, "states": [{"method": "HSE06", "charge": 0, "stable_for_fermi_levels_eV": [0.0, 1.83], "net_spin_μB": 0, "structure": "One O lies between the sites, with 1 O at 1.45 Å, 1 In at 2.12 Å and 1 Hf at 2.52 Å. One F lies 0.74 Å from a 3-fold site of O, with 2 Hf at 2.08 to 2.27 Å, 1 In at 2.33 Å and 4 O at 2.42 to 2.55 Å. One In lies on a 7-fold site of Hf, with 7 O at 2.12 to 2.37 Å and 1 F at 2.33 Å.", "energy_eV": {"HSE06": 9322.021}, "of_which_Kumagai_Oba_correction_eV": 0, "nearest_atoms": ["O 0.68 0.69 -0.88", "F 0.47 -1.12 0.74", "In -1.16 0.43 0.15", "O 0.32 2.08 -0.70", "Hf 1.90 -2.14 -0.37", "O -1.75 -1.00 -1.32", "O -0.23 1.21 1.93", "O -2.20 -1.05 1.37", "O -2.66 1.69 1.13", "Hf 1.43 0.15 2.36", "O -2.13 1.64 -1.56", "O 0.20 -1.29 3.14", "O 2.90 -0.96 1.29", "O 1.10 -1.42 -2.19", "Hf 2.18 0.19 -2.85", "O 0.18 -3.23 -0.68", "O 0.62 1.38 -3.35", "O 3.01 1.67 -1.53", "O 2.52 1.71 1.09", "Hf 2.00 3.24 -0.32", "Hf -0.61 2.77 -2.55"], "next_state_found": {"method": "HSE06", "higher_by_eV": {"HSE06": 1.17}, "net_spin_μB": 2, "structure": "One O lies between the sites, with 3 O at 2.09 to 2.64 Å, 3 Hf at 2.16 to 2.32 Å and 1 F at 2.42 Å. One In lies on a 7-fold site of Hf, with 6 O at 2.07 to 2.28 Å and 1 F at 2.32 Å. One F lies between the sites, with 3 Hf at 2.18 to 2.73 Å, 7 O at 2.27 to 2.80 Å and 1 In at 2.32 Å. A 3-fold site of O is empty, 1.37 Å from the O, 2.26 Å from the In and 1.15 Å from the F. Its largest moments, in μB, are 0.75 on O, 0.61 on O and 0.36 on O."}}, {"method": "HSE06", "charge": -1, "stable_for_fermi_levels_eV": null, "net_spin_μB": 1, "structure": "One O lies between the sites, with 5 O at 2.08 to 2.65 Å, 3 Hf at 2.19 to 2.34 Å and 1 F at 2.31 Å. One In lies on a 7-fold site of Hf, with 6 O at 2.07 to 2.33 Å and 1 F at 2.43 Å. One F lies 0.93 Å from a 3-fold site of O, with 2 Hf at 2.16 to 2.24 Å, 6 O at 2.31 to 2.69 Å and 1 In at 2.43 Å. Its largest moments, in μB, are 0.63 on O and 0.34 on O.", "energy_eV": {"HSE06": 9323.948}, "of_which_Kumagai_Oba_correction_eV": 0.122}, {"method": "HSE06", "charge": -2, "stable_for_fermi_levels_eV": [1.83, 5.69], "net_spin_μB": 0, "structure": "One In lies on a 7-fold site of Hf, with 7 O at 2.12 to 2.49 Å and 1 F at 2.60 Å. One F lies between the sites, with 2 Hf at 2.15 to 2.20 Å, 7 O at 2.31 to 2.72 Å and 1 In at 2.60 Å. Those two atoms are 2.60 Å apart.", "energy_eV": {"HSE06": 9325.685}, "of_which_Kumagai_Oba_correction_eV": 0.431, "nearest_atoms": ["In -1.18 0.16 0.52", "F 1.18 -0.16 -0.52", "O -0.21 1.91 -0.20", "Hf 2.00 -0.17 -2.50", "O 0.20 -1.34 1.21", "O -1.93 -1.23 -0.95", "O -0.47 0.95 2.42", "Hf 1.54 -2.27 0.02", "O -2.88 1.38 1.50", "O 2.79 1.38 -1.19", "O -2.48 -1.35 1.73", "O 0.97 -1.92 -2.05", "O 3.28 -1.25 -0.94", "O -2.50 1.36 -1.23", "O 0.30 0.91 -2.84", "O 2.25 1.37 1.46", "Hf 3.81 0.26 0.46", "O 2.74 -1.25 1.68"], "next_state_found": {"method": "HSE06", "higher_by_eV": {"HSE06": 0.06}, "net_spin_μB": 0, "structure": "One In lies on a 7-fold site of Hf, with 7 O at 2.11 to 2.37 Å. One F lies between the sites, with 3 Hf at 2.14 to 2.50 Å and 6 O at 2.26 to 2.60 Å. Those two atoms are 3.01 Å apart."}}, {"method": "HSE06", "charge": -3, "stable_for_fermi_levels_eV": null, "net_spin_μB": 1, "structure": "One In lies on a 7-fold site of Hf, with 7 O at 2.21 to 2.60 Å and 1 F at 2.53 Å. One F lies between the sites, with 3 Hf at 2.19 to 2.76 Å, 8 O at 2.33 to 2.84 Å and 1 In at 2.53 Å. Those two atoms are 2.53 Å apart. Its largest moments, in μB, are 0.42 on In.", "energy_eV": {"HSE06": 9331.644}, "of_which_Kumagai_Oba_correction_eV": 0.901}, {"method": "HSE06", "charge": -4, "stable_for_fermi_levels_eV": null, "net_spin_μB": 0, "structure": "One In lies on a 7-fold site of Hf, with 6 O at 2.15 to 2.63 Å and 1 F at 2.74 Å. One F lies between the sites, with 3 Hf at 2.11 to 2.51 Å and 7 O at 2.31 to 2.62 Å. Those two atoms are 2.74 Å apart.", "energy_eV": {"HSE06": 9337.628}, "of_which_Kumagai_Oba_correction_eV": 1.506}], "search": {"charges_tried": [-4, -3, -2, -1, 0, 1, 2], "r2SCAN_relaxations_in_the_small_cell": 510, "r2SCAN_relaxations_in_the_main_cell": 49, "HSE06_relaxations": 34}, "host_crystal": {"lattice": "relaxed in r²SCAN", "primitive_cell_Å": ["5.1140 0.0000 -0.0063", "0.0000 5.1815 0.0000", "-0.8642 0.0000 5.2243"], "atoms_Å": ["Hf 0.8923 0.2168 1.5230", "Hf 3.3574 4.9648 3.6950", "Hf 3.7896 2.8075 1.0828", "Hf 0.4602 2.3740 4.1351", "O -0.1845 3.8465 2.7241", "O 4.4343 1.3350 2.4938", "O 4.0022 1.2557 5.1060", "O 0.2476 3.9258 0.1120", "O 1.6318 0.8613 3.4243", "O 2.6180 4.3202 1.7937", "O 2.1859 3.4521 4.4058", "O 2.0639 1.7294 0.8121"], "static_permittivity_in_r2SCAN_xx_yy_zz": [19.8, 18.3, 15.0], "supercells": {"small": {"atoms": 96, "nearest_image_Å": 10.6}, "main": {"atoms": 144, "nearest_image_Å": 12.4, "matrix": [[-1, 2, -1], [1, 2, 1], [2, -1, -1]], "k_point": [0.23, -0.23, -0.208]}, "large": {"atoms": 288, "nearest_image_Å": 15.9}}}, "notes_on_the_results": {"notes_with_values_in_HSE06_unless_they_name_another_method": ["In_Hf–F_i(0) is metastable: in r²SCAN the same atoms are 0.52 eV lower as another defect, which isn't counted and wasn't itself searched. There: One In lies on a 7-fold site of Hf, with 6 O at 2.10 to 2.32 Å and 1 F at 2.25 Å. One F lies on a 3-fold site of O, with 2 Hf at 2.14 to 2.22 Å, 1 In at 2.25 Å and 6 O at 2.34 to 2.77 Å. One O lies 0.79 Å from a 3-fold site of O, with 1 O at 1.47 Å and 3 Hf at 2.15 to 2.37 Å.", "In_Hf–F_i(0) has more of the host's atoms off their sites than at -2, so its further carriers may be held by the rearranged host as much as by the defect.", "In HSE06, for Fermi levels from 0.00 to 1.29 eV, the atoms of In_Hf–F_i are lowest at the charge +1, by up to 1.29 eV, with an atom on or near another's site. That is taken as another defect and isn't counted, so the charges that are given as stable there are only metastable. There: One O lies between the sites, with 1 O at 1.32 Å, 1 In at 2.20 Å and 2 Hf at 2.78 to 2.82 Å. One F lies 0.48 Å from a 3-fold site of O, with 2 Hf at 2.10 to 2.24 Å, 1 In at 2.30 Å and 5 O at 2.33 to 2.61 Å. One In lies 0.32 Å from a 7-fold site of Hf, with 7 O at 2.11 to 2.48 Å and 1 F at 2.30 Å. Its largest moments, in μB, are 0.59 on O and 0.29 on O.", "In r²SCAN, at some Fermi levels, the atoms of In_Hf–F_i are lower as another defect of charge +2, which isn't counted. There: One O lies between the sites, with 2 O at 1.46 to 1.47 Å and 2 Hf at 2.29 to 2.65 Å. One In lies on a 7-fold site of Hf, with 6 O at 2.08 to 2.29 Å and 1 F at 2.39 Å. One F lies on a 3-fold site of O, with 2 Hf at 2.13 to 2.16 Å, 1 In at 2.39 Å and 5 O at 2.43 to 2.70 Å.", "In_Hf(+1) has a state in which atoms of the host have joined or left their sites to take the further holes, which isn't counted. It would lie under the less positive charges for a Fermi level below 0.79 eV. The state that is given lies 0.66 eV above it.", "In_Hf(+2) has a state in which atoms of the host have joined or left their sites to take the further holes, which isn't counted. It would lie under the less positive charges for a Fermi level below 0.59 eV.", "F_i(+1) is metastable: in r²SCAN the same atoms are 1.47 eV lower as another defect, which isn't counted and wasn't itself searched. There: One F lies on a 3-fold site of O, with 3 Hf at 2.15 to 2.26 Å and 5 O at 2.34 to 2.71 Å. One O lies 0.82 Å from a 3-fold site of O, with 1 O at 1.47 Å and 3 Hf at 2.15 to 2.41 Å. Those two atoms are 2.34 Å apart.", "F_i(+1) is metastable: in HSE06 the same atoms are 0.35 eV lower as another defect, which isn't counted and wasn't itself searched. There: One O lies between the sites, with 3 O at 2.05 to 2.28 Å, 3 Hf at 2.27 to 2.74 Å and 1 F at 2.35 Å. One F lies on a 3-fold site of O, with 3 Hf at 2.17 to 2.25 Å and 5 O at 2.35 to 2.66 Å. Those two atoms are 2.35 Å apart. Its largest moments, in μB, are 1.19 on O, 0.42 on O, 0.28 on O and 0.12 on O.", "F_i(0) has more of the host's atoms off their sites than at -1, so its further carriers may be held by the rearranged host as much as by the defect.", "In r²SCAN, at some Fermi levels, the atoms of F_i are lower as another defect of charge +2, which isn't counted. There: One O lies between the sites, with 1 O at 1.40 Å and 3 Hf at 2.16 to 2.76 Å. One F lies on a 3-fold site of O, with 3 Hf at 2.16 to 2.29 Å and 6 O at 2.48 to 2.76 Å. Those two atoms are 4.08 Å apart. Its largest moments, in μB, are 0.46 on O, 0.24 on O, 0.13 on O and 0.12 on O.", "In HSE06 the host traps a hole by itself, 0.10 eV from the band's edge, so a further one that a defect holds no more than 0.05 eV deeper isn't counted."]}, "run_times": ["search of many r²SCAN relaxations, four at a time, in the small cell, 10 runs (96 to 97 atoms): 1,917 to 5,561 s each on 16 vCPUs (AMD EPYC).", "r²SCAN relaxation, in the main cell, 50 runs: 77 to 641 s each on 8 vCPUs (AMD EPYC, Intel Xeon).", "HSE06 band edges, in the primitive cell (12 atoms): 17 s on 32 vCPUs (AMD EPYC).", "r²SCAN band edges, in the primitive cell, 2 runs (12 atoms): 8 to 42 s each on 32 vCPUs (AMD EPYC).", "HSE06 relaxation, in the main cell, 35 runs: 7 to 40 s each on one H100.", "r²SCAN relaxation, in the large cell: 94 s on 32 vCPUs (AMD EPYC).", "r²SCAN relaxation, in the large cell, 2 runs: 7 to 8 s each on one H100.", "PBE0 relaxation, in the main cell, 3 runs: 6 to 7 s each on one H100.", "PBE0 band edges, in the primitive cell (12 atoms): 15 s on 32 vCPUs (AMD EPYC)."]}